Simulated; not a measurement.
{"formula": "KCr3O8", "space_group": "C2/m", "property": "band gap and magnetic moments under pressure", "method": {"name": "r²SCAN+U (U = 1 eV on Cr), from cells of slightly less and more volume with the shape and atoms relaxed, at 0 K", "program": "dft", "known_error": "In our tests of r²SCAN on nine mostly stiff crystals without moments, the gap's dE/d ln V was on average 1.0 eV from the measured one and its dE/dP 7 meV per GPa, though a soft crystal's error per GPa can be many times that, and those tests say nothing of a magnet's slopes."}, "notes": ["The remaining notes are on the crystal's structure and ground state.", "In our tests on oxides, the gap in r²SCAN with a U missed measured ones by 0.5 eV on average, and was about as often too wide as too narrow.", "r²SCAN+U can choose the wrong magnetic order, or give one to a crystal that really has none."], "caution": "Some of these results are doubtful; see the notes after them.", "structure": {"cell": {"a": 8.557, "b": 5.449, "c": 7.655, "beta": 95.12}, "sites": [["K", "2a", 0, 0, 0], ["Cr", "2c", 0, 0, 0.5], ["Cr", "4i", 0.374, 0, 0.7043], ["O", "4i", 0.2258, 0, 0.5537], ["O", "4i", 0.3167, 0, 0.897], ["O", "8j", 0.0179, 0.2489, 0.3183]], "relaxed_in": "r²SCAN+U (U = 1 eV on Cr)", "starting_structure": "a measured one from the Crystallography Open Database"}, "values": {"gap_slope_with_pressure_meV_per_GPa": 11.3, "gap_slope_with_log_volume_eV": -0.31, "least_direct_gap_slope_with_log_volume_eV": 0.62, "log_moment_slope_with_log_volume": -0.04, "hydrostatic_bulk_modulus_GPa": 27.4}, "ground_state": {"method": "r²SCAN+U", "program": "dft", "energy_above_hull_meV_per_atom": 0, "band_gap_eV": 1.91, "magnetic_order": "antiferromagnetic"}, "notes_on_the_results": {"notes": ["With 2% less and more volume (steps of 0.02 in ln V), and the shape and atoms relaxed, in the same magnetic order, the pressure changes by +0.57 and −0.53 GPa, which is a bulk modulus of 27.4 GPa. Each 1% of volume changes a by 0.48%, b by 0.02% and c by 0.47%, and the angles too.", "The r²SCAN+U gap changes by +6 meV when squeezed and by −6 meV when stretched, so dE/d ln V is −0.31 eV and dE/dP is 11.3 meV per GPa.", "The least direct gap changes by −14 meV when squeezed and by +11 meV when stretched, so its dE/d ln V is 0.62 eV and its dE/dP is −22.7 meV per GPa.", "The integral of the spin density's size, which is 0.27 μB per atom, changes by +0.07% when squeezed and by −0.08% when stretched, so d ln m/d ln V is −0.04.", "A slope of under 1 eV in the volume is within the method's error, so even its sign is unsure."]}, "run_times": {"this_property": ["r²SCAN+U relaxation in a fixed cell, 11 runs (24 atoms, 112 k-points, spin-polarised): from 31 s (3 steps) to 89 s (5 steps) on 16 vCPUs, summing to 11 min.", "r²SCAN+U single point with band energies, 3 runs (24 atoms, 112 k-points, bands at 68 k-points, spin-polarised): 29 to 40 s each on 16 vCPUs (AMD EPYC), summing to 98 s.", "Together these used 3.3 vCPU-hours."]}}